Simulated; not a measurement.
{"formula": "RuP3O9", "space_group": "C2/c", "property": "surface energy and band edges", "of": {"face": "(2 0 -1)", "termination": "0.5 O (out of 2 O), with half a plane of O at 0.96 Å, O at 1.09 Å, half a plane of P at 1.22 Å, half a plane of O at 1.48 Å, 1.5 O (out of 2 O) at 2.45 Å and P at 2.55 Å beneath it as cut"}, "method": {"name": "r²SCAN on a slab", "program": "dft"}, "notes": ["The cut isn't flat, but goes round some atoms.", "The cut breaks 6.1 Ru–O (2.01 to 2.08 Å) and 2.0 P–O (1.58 Å) bonds per nm², for the two new faces together.", "The slab is bare and stoichiometric. A learned potential (PET-OMat) chose its cut and starting positions, from which r²SCAN relaxed it, with its middle held.", "The remaining notes are on the crystal's structure and ground state.", "A real form can lie above another if it is made at high pressure or temperature. DFT can also misrank two forms, as r²SCAN puts rutile above anatase, and hcp Co above bcc.", "r²SCAN can choose the wrong magnetic order, or give one to a crystal that really has none."], "caution": "Some of these results are doubtful; see the notes after them.", "structure": {"cell": {"a": 13.214, "b": 6.513, "c": 9.399, "beta": 126.77}, "sites": [["Ru", "4c", 0.25, 0.25, 0], ["P", "4e", 0, 0.4512, 0.25], ["P", "8f", 0.1141, 0.0947, 0.1809], ["O", "4a", 0, 0, 0], ["O", "8f", 0.0574, 0.3095, 0.1791], ["O", "8f", 0.0999, 0.4304, 0.9105], ["O", "8f", 0.1358, 0.0244, 0.8333], ["O", "8f", 0.2259, 0.1272, 0.1816]], "relaxed_in": "r²SCAN", "starting_structure": "a calculated one from the Materials Project", "slab": {"atoms": 156, "thickness_A": 19.7, "surface_cell": {"a": 6.51, "b": 15.19, "gamma": 90.0}}}, "values": {"surface_energy_J_per_m2": null, "ionisation_energy_eV": null, "electron_affinity_eV": null}, "ground_state": {"method": "r²SCAN", "program": "dft", "energy_above_hull_meV_per_atom": 16, "magnetic_order": "antiferromagnetic"}, "notes_on_the_results": {"notes": ["More than 3.5 Å below the face, neighbouring atoms move 0.7 Å against each other as the slab relaxes, so it may no longer be a piece of this crystal. So its figures are unreliable, and none is given as a value.", "The remaining notes are on the crystal's structure and ground state.", "The crystal lies 16 meV per atom above another structure of this formula, one from the Materials Project in space group P-1.", "Without a U, the gap in r²SCAN of a compound with moments on an open d shell can be several times too narrow.", "The ground state leaves out spin–orbit coupling, which is strong on Ru, and can change or remove the moments, and with them the order and any gap."], "on_the_method": {"known_error": "None applies, since it gives no value."}}, "run_times": {"this_property": ["The learned potential PET-OMat, first guess at the structure, which DFT may not use (52 atoms): 13 s on 4 vCPUs (AMD EPYC).", "The learned potential PET-OMat, screening and relaxations of candidate slabs, 6 runs: from 10 s (at most 96 atoms) to 28 min (at most 200 atoms, 13 faces) on 16 vCPUs, summing to 43 min.", "r²SCAN single point, 24 runs (spin-polarised): from 38 s (52 atoms, 75 k-points) to 28 min (156 atoms, 30 k-points, cell with vacuum) on 16 vCPUs, summing to 3.4 h.", "r²SCAN single point, 4 runs (156 atoms, 45 k-points, spin-polarised, cell with vacuum): 16 to 20 min each on 32 vCPUs (Intel Xeon), summing to 70 min.", "r²SCAN relaxation in a fixed cell, 14 runs (spin-polarised, cell with vacuum): from 4.4 min (104 atoms, 6 k-points, 11 steps) to 29 min (156 atoms, 18 k-points, 13 steps) on 16 vCPUs, summing to 2.8 h.", "HSE06 single point with band energies (52 atoms, 12 k-points, bands at 1 k-point, spin-polarised): 39 s on 32 vCPUs (AMD EPYC).", "r²SCAN single point with band energies, 5 runs (spin-polarised): from 14 s (52 atoms, 12 k-points, bands at 1 k-point) to 36 min (156 atoms, 30 k-points, bands at 14 k-points, cell with vacuum) on 16 vCPUs, summing to 93 min.", "HSE06 single point, 4 runs (104 atoms, spin-polarised, cell with vacuum): from 12 min (6 k-points) to 15 min (8 k-points) on 32 vCPUs (AMD EPYC), summing to 54 min.", "Together these used 203 vCPU-hours.", "These runs were for 6 cuts of its faces together."]}}